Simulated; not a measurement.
{"subject": "β-Ga₂O₃ with Lu on 4.17% of the Ga sites (1.6×10²¹ cm⁻³)", "series": ["Dopants on 4.17% of the Ga sites of β-Ga₂O₃ (1.6×10²¹ cm⁻³)", "Lu on Ga in β-Ga₂O₃"], "host": {"name": "β-Ga₂O₃", "space_group": "C2/m", "conventional_vectors_ang": {"a": [12.256, 0.0, 0.005], "b": [0.0, 3.04, 0.0], "c": [-1.389, 0.0, 5.641]}, "about": "Its lattice was relaxed beforehand in our DFT code, with r²SCAN.", "conduction_edge_at": "Γ", "valence_edge_at": "a point 0.70 Å⁻¹ from Γ"}, "cell": {"about": "One neutral dopant in a periodic cell with the undoped lattice, so the dopants form an ordered array, all of them substitutional, with no pairs, clusters or compensating defects. It doesn't show whether so much can be dissolved, or how much of it would be active in a real sample. In particular, one neutral dopant can't form a negative DX centre by taking another's electron.", "formula": "Ga23O36Lu", "nearest_dopants_apart_ang": 8.7, "vectors_ang": [[4.74, 4.56, 5.643], [-4.74, 4.56, -5.643], [-7.517, 4.56, 5.638]]}, "structure": {"method": "r²SCAN in VASP 6.6.1 (our patched build), on a k-mesh of 3×3×3, through Γ, with our own optimiser. PBEsol first relaxed 7 starts with no symmetry in a cell of 60 atoms: the dopant on each of the 2 distinct sites, and on the best one or two, with its neighbours moved out or in, with a bond broken in either of two ways, and shaken. r²SCAN then relaxed the lowest few there, each with the symmetry that it nearly had, and the best once more with no symmetry and a bond stretched. A form with less symmetry is taken only if it's lower by about 0.03 eV. In r²SCAN, a dopant whose valence differs from the replaced atom's began with a moment, and unless one is given lost it, or was lower without it. A hybrid's own relaxation, which wasn't run, might trap a carrier that this leaves free.", "site": "Ga 4i, beside 6 O", "point_group": "m", "keeps_the_site's_symmetry": true, "dopant's_move_ang": 0.11, "bonds_ang": ["O 2.078", "O 2.095", "O 2.095", "O 2.185", "O 2.227", "O 2.227"], "the_replaced_atom's_bonds_ang": ["O 1.938", "O 1.945", "O 1.945", "O 2.012", "O 2.073", "O 2.073"], "atoms_near_the_dopant_ang": ["Lu 0.000 0.000 0.000", "O 2.063 0.000 0.251", "O -0.474 1.691 1.143", "O -0.474 -1.691 1.143", "O -2.016 0.000 -0.843", "O 0.137 1.609 -1.534", "O 0.137 -1.609 -1.534", "Ga -0.022 -3.077 -0.112", "Ga -0.022 3.077 -0.112", "Ga -1.749 1.522 -2.200", "Ga -1.749 -1.521 -2.200", "O 1.060 0.000 3.015", "Ga 0.079 1.559 2.875", "Ga 0.080 -1.559 2.875", "Ga -3.307 0.000 0.493", "Ga 2.970 -1.551 0.534", "Ga 2.970 1.552 0.534", "O 2.437 0.000 -2.519", "Ga 1.469 1.538 -2.829", "Ga 1.469 -1.538 -2.829", "O -2.762 0.000 2.255", "O 1.901 -3.029 0.237", "O 1.901 3.029 0.237", "O -1.358 0.000 -3.356", "O -1.937 3.062 -0.807", "O -1.937 -3.062 -0.807"], "other_forms": [{"energy_over_it_eV": 0.95, "site": "Ga 4i, beside 4 O", "point_group": "m", "keeps_the_site's_symmetry": true, "dopant's_move_ang": 0.13, "bonds_ang": ["O 2.003", "O 2.016", "O 2.016", "O 2.040"]}]}, "lattice_strain": {"method": "r²SCAN in VASP 6.6.1 (our patched build): the doped cell's stress, less the undoped cell's and corrected for the plane waves' cutoff and the forces left on its atoms, over the host's stiffness. This is the strain that would free the cell, to first order, averaged over the dopant's orientations. It includes the free carriers' own effect. The bands below are at the undoped lattice, and the gap's further change is the undoped host's under this strain, in r²SCAN.", "known_error": "Against measured lattices, for 17 dopants in Si, Ge, diamond, GaAs, GaSb and two oxides, the median error in the strain over the dopants' density was 0.25 Å³, or 9%, with every sign right, which passed our check. In those oxides, Nb's in SrTiO₃ was 1% too large, and Sn's in In₂O₃ 37% too small. It has no layered host.", "mean_linear_strain_percent": 0.531, "by_axis_percent": {"along a": 0.613, "along b": 0.655, "normal to a and b": 0.325}, "linear_strain_over_the_dopants'_density_ang3": 3.35, "gap's_further_change_eV": -0.125}, "bands": {"method": "Each method is a self-consistent run in VASP 6.6.1 (our patched build) on the structure above, with a Gaussian smearing of 0.08 eV and no spin–orbit coupling. Our own script unfolds its orbitals by projecting them on the host's Bloch states. A doped cell's band edge is where most of the weight of the host's edge state has gone, so the dopant's own states may lie in the gap beyond it. Where the dopant splits degenerate states, an edge or valley is the mean of those that fold onto one k-point of the cell. Changes are from the same cell with no dopant, and an edge's own shift is against the mean potential at the cores of the host's atoms beyond the dopant's neighbours. A share on an atom is that of the weight within all the atoms' spheres. Carriers count as free where over half of their orbital (or 35%, if that gives a whole number of them) lies on the host's few states nearest the edge, or nearly all on its nearest dozen, and the edge itself holds some. Two filled orbitals that share one such state evenly count as one. The plane waves reach 430 eV, with the PAW files Ga_d_GW, Lu_3 and O_GW. The array folds host states near the conduction edge onto each other, and the dopant's self-consistent potential mixes them. The scattering potential is the root-mean-square matrix element between those that first become nearly level, about 1.21 eV from the edge and 0.67 Å⁻¹ apart, times the cell's volume. Where a second band is nearly level at the same wavevector, the mean includes the element with it too, which may be zero by symmetry. In the Born approximation the rate of scattering between them goes as its square. It isn't a mobility, and says nothing of scattering between other states. It's left out where the dopant mixes them strongly with further levels.", "known_error": "For 11 isovalent dopants in tetrahedral hosts and In₂O₃, HSE06's change of gap, with the lattice free, always had the measured sign, and a median error of 0.02 eV, or 18% (15 to 34% in the meta-GGAs). It missed our check on the differences between one host's dopants. In our tests on F in ZnO and Al in Si, a cutoff of 620 eV with finer grids moved the meta-GGAs' change of gap, Fermi level and mass by at most 1%. For Al in 54 atoms of Si, a finer k-mesh moved HSE06's by 3%, 1% and under 1%. The array's shape matters. For 147 dopants in two shapes of cell, scaled to one concentration, r²SCAN's change of gap differed by a median of 0.012 eV (28% of it), and for one in ten by over 0.04 eV, or more than its own size. ", "HSE06, a screened hybrid": {"k_mesh": "2×2×2, shifted off Γ", "spin": "It was run without spin.", "outcome": "It gives no free carriers.", "undoped_gap_eV": 4.149, "gap_change_eV": 0.15, "conduction_edge": {"shift_eV": 0.131, "weight_kept_percent": 96, "on_the_dopant_percent": 1.1}, "valence_edge": {"shift_eV": -0.019, "weight_kept_percent": 97, "on_the_dopant_percent": 0.2}, "gap_between_the_cell's_filled_and_empty_bands_at_the_k_points_run_eV": 4.298, "conduction_band_at_the_level_that_one_electron_for_each_dopant_would_reach": {"slope_over_the_undoped_band's": 1.0, "with_only_the_seven_nearest_put_down_to_the_array": 0.99, "with_the_array's_own_slowing": 0.98, "weight_kept_percent": 96, "on_the_dopant_percent": 0.8, "mostly_in_its_shell": "s", "on_the_replaced_atom_when_undoped_percent": 2.1}, "scattering_potential_for_electrons_eV_ang3": 41.0}, "r²SCAN, a meta-GGA": {"k_mesh": "4×4×4, shifted off Γ", "spin": "It was run without spin.", "outcome": "It gives no free carriers.", "undoped_gap_eV": 2.964, "gap_change_eV": 0.155, "conduction_edge": {"shift_eV": 0.134, "weight_kept_percent": 96, "on_the_dopant_percent": 1.1}, "valence_edge": {"shift_eV": -0.021, "weight_kept_percent": 97, "on_the_dopant_percent": 0.2}, "gap_between_the_cell's_filled_and_empty_bands_at_the_k_points_run_eV": 3.118, "conduction_band_at_the_level_that_one_electron_for_each_dopant_would_reach": {"slope_over_the_undoped_band's": 1.0, "with_only_the_seven_nearest_put_down_to_the_array": 0.99, "with_the_array's_own_slowing": 0.98, "weight_kept_percent": 96, "on_the_dopant_percent": 0.8, "mostly_in_its_shell": "s", "on_the_replaced_atom_when_undoped_percent": 2.0}, "scattering_potential_for_electrons_eV_ang3": 41.0}, "TASK, a meta-GGA made for band gaps": {"k_mesh": "4×4×4, shifted off Γ", "spin": "It was run without spin.", "outcome": "It gives no free carriers.", "undoped_gap_eV": 4.058, "gap_change_eV": 0.157, "conduction_edge": {"shift_eV": 0.131, "weight_kept_percent": 96, "on_the_dopant_percent": 0.9}, "valence_edge": {"shift_eV": -0.026, "weight_kept_percent": 97, "on_the_dopant_percent": 0.2}, "gap_between_the_cell's_filled_and_empty_bands_at_the_k_points_run_eV": 4.213, "conduction_band_at_the_level_that_one_electron_for_each_dopant_would_reach": {"slope_over_the_undoped_band's": 1.0, "with_only_the_seven_nearest_put_down_to_the_array": 0.99, "with_the_array's_own_slowing": 0.97, "weight_kept_percent": 96, "on_the_dopant_percent": 0.7, "mostly_in_its_shell": "s", "on_the_replaced_atom_when_undoped_percent": 2.1}, "scattering_potential_for_electrons_eV_ang3": 46.0}, "LAK, a meta-GGA made for gaps and bonding": {"k_mesh": "4×4×4, shifted off Γ", "spin": "It was run without spin.", "outcome": "It gives no free carriers.", "undoped_gap_eV": 3.243, "gap_change_eV": 0.157, "conduction_edge": {"shift_eV": 0.135, "weight_kept_percent": 96, "on_the_dopant_percent": 1.1}, "valence_edge": {"shift_eV": -0.022, "weight_kept_percent": 97, "on_the_dopant_percent": 0.2}, "gap_between_the_cell's_filled_and_empty_bands_at_the_k_points_run_eV": 3.398, "conduction_band_at_the_level_that_one_electron_for_each_dopant_would_reach": {"slope_over_the_undoped_band's": 1.0, "with_only_the_seven_nearest_put_down_to_the_array": 0.99, "with_the_array's_own_slowing": 0.98, "weight_kept_percent": 96, "on_the_dopant_percent": 0.8, "mostly_in_its_shell": "s", "on_the_replaced_atom_when_undoped_percent": 2.1}, "scattering_potential_for_electrons_eV_ang3": 40.0}, "agreement": "The methods agree on the number of free carriers. At the undoped lattice the gap widens in HSE06, r²SCAN, TASK and LAK."}, "run_times": ["PBEsol relaxation of a doped cell in VASP, 7 runs (60 atoms): 299 to 629 s each on 8 vCPUs (AMD EPYC, Intel Xeon).", "r²SCAN relaxation of a doped cell in VASP, 3 runs (60 atoms): 1,915 to 2,170 s each on 32 vCPUs (AMD EPYC).", "r²SCAN stress of the doped cell in VASP (60 atoms): 890 s on 32 vCPUs (AMD EPYC).", "r²SCAN stress of the undoped cell in VASP (60 atoms): 1,383 s on 32 vCPUs (AMD EPYC).", "r²SCAN bands of the doped cell in VASP (60 atoms): 834 s on 32 vCPUs (Intel Xeon).", "r²SCAN bands of the undoped cell in VASP (60 atoms): 1,016 s on 32 vCPUs (AMD EPYC).", "TASK bands of the doped cell in VASP (60 atoms): 870 s on 32 vCPUs (Intel Xeon).", "TASK bands of the undoped cell in VASP (60 atoms): 1,125 s on 32 vCPUs (AMD EPYC).", "LAK bands of the doped cell in VASP (60 atoms): 964 s on 32 vCPUs (Intel Xeon).", "LAK bands of the undoped cell in VASP (60 atoms): 1,066 s on 32 vCPUs (AMD EPYC).", "HSE06 bands of the doped cell in VASP (60 atoms): 13,113 s on 32 vCPUs (AMD EPYC).", "HSE06 bands of the undoped cell in VASP (60 atoms): 4,177 s on 32 vCPUs (AMD EPYC)."]}